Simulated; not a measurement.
{"material": "amorphous B₄₆H₂₉C₁₅N₁₀ at 2.484 g/cm³", "nominal_atomic_percent": {"B": 46.0, "C": 15.0, "H": 29.0, "N": 10.0}, "how_its_cells_were_made": "Learned potentials (NEPs) cooled 6 melts of about 126 atoms (starting temperature 3400 to 4000 K) at 120 to 560 K/ps, at the stated density. Of several coolings of each, the amorphous one of lowest energy was annealed by the learned potential PET-MAD. The amorphous ones were 6 from NEP89. VASP, in r²SCAN+rVV10 without spin, then relaxed each glass's atoms at 0 K. Springs hindered gas molecules from forming while it was hot. The density is an input. So fast a quench leaves far more dangling bonds than a real film has, and the composition may really crystallise or unmix.", "cell": "Number 4 of 6. One cell's values scatter about the glass's.", "atoms_in_the_cell": {"B": 58, "C": 19, "H": 36, "N": 12}, "structure": {"method": "A learned potential's quench, last relaxed in r²SCAN+rVV10 by our DFT code.", "cubic_cell_side_angstrom": 8.914, "positions_angstrom": {"B": [[0.61, 5.56, 6.28], [5.24, 6.73, 2.78], [1.81, 6.38, 2.55], [4.69, 5.43, 1.83], [6.16, 6.25, 1.07], [3.42, 4.18, 4.07], [2.07, 4.91, 0.76], [6.86, 0.37, 7.0], [4.19, 3.3, 5.29], [6.18, 2.53, 7.06], [5.72, 7.58, 8.76], [1.58, 1.88, 7.0], [1.74, 0.75, 8.13], [1.16, 7.47, 0.2], [3.02, 4.41, 5.8], [4.67, 4.29, 6.68], [6.22, 5.94, 7.85], [3.31, 0.36, 8.64], [7.71, 7.83, 4.56], [3.2, 6.13, 1.35], [0.32, 0.17, 3.99], [6.89, 8.78, 2.08], [5.75, 3.69, 0.34], [1.31, 1.46, 3.87], [7.92, 2.42, 8.76], [4.76, 6.42, 8.56], [1.59, 2.44, 8.8], [1.56, 8.07, 1.72], [3.12, 5.79, 4.72], [0.74, 5.76, 0.13], [6.82, 7.56, 3.21], [8.39, 2.86, 4.97], [0.95, 3.0, 5.89], [2.35, 6.25, 8.7], [7.54, 7.07, 1.8], [8.21, 5.03, 3.66], [4.33, 0.32, 7.09], [8.89, 8.09, 7.01], [3.82, 5.82, 6.35], [3.03, 7.51, 2.25], [5.41, 3.11, 2.86], [3.4, 3.52, 1.71], [6.02, 4.2, 5.25], [2.87, 0.91, 6.86], [0.31, 6.75, 1.55], [0.63, 7.17, 4.61], [4.56, 6.65, 5.09], [2.8, 7.72, 0.57], [5.54, 5.64, 6.18], [4.09, 7.85, 8.06], [4.6, 5.44, 3.79], [6.78, 1.89, 3.15], [8.61, 2.03, 6.55], [3.27, 0.08, 5.24], [4.78, 0.42, 2.17], [8.17, 6.64, 3.42], [1.27, 3.26, 3.13], [7.13, 6.3, 6.4]], "C": [[1.56, 4.33, 6.42], [3.92, 1.08, 1.01], [0.12, 4.28, 2.54], [3.47, 6.42, 7.69], [7.67, 4.31, 4.94], [0.82, 7.07, 6.21], [5.02, 3.92, 4.08], [5.08, 3.33, 7.86], [4.48, 8.14, 4.57], [0.87, 5.26, 1.69], [8.01, 0.35, 4.94], [7.57, 7.18, 7.66], [7.44, 1.67, 4.51], [6.8, 2.05, 0.7], [6.85, 8.38, 8.19], [4.89, 3.87, 1.61], [4.31, 8.02, 2.99], [1.72, 6.13, 4.05], [5.61, 1.02, 6.62]], "H": [[1.69, 4.31, 7.5], [8.17, 3.88, 1.99], [0.3, 2.98, 1.31], [5.83, 8.85, 1.42], [2.39, 8.26, 5.38], [5.01, 1.36, 4.01], [7.93, 4.41, 6.9], [6.59, 1.86, 5.1], [4.16, 2.16, 5.41], [8.88, 0.17, 8.85], [2.77, 2.23, 6.65], [0.05, 5.14, 8.35], [1.19, 0.27, 1.79], [6.11, 6.63, 3.7], [6.74, 3.18, 2.92], [2.92, 0.43, 3.29], [1.23, 8.26, 4.27], [8.11, 6.67, 8.42], [1.22, 5.17, 4.18], [6.24, 3.06, 5.89], [3.33, 3.62, 8.62], [8.37, 1.4, 1.91], [8.76, 8.84, 2.94], [7.62, 4.83, 0.18], [5.46, 8.6, 4.7], [7.01, 7.14, 5.47], [4.32, 2.56, 7.97], [1.88, 7.25, 6.34], [7.77, 8.21, 1.26], [7.45, 8.88, 0.01], [4.41, 1.99, 0.75], [3.04, 1.38, 1.59], [6.06, 1.43, 0.24], [5.46, 1.16, 5.58], [1.2, 1.94, 2.6], [3.32, 1.88, 3.89]], "N": [[8.24, 0.49, 6.39], [6.62, 5.0, 0.11], [5.29, 1.57, 3.06], [8.08, 5.15, 6.16], [7.35, 1.35, 1.91], [2.76, 1.07, 4.08], [2.57, 3.5, 0.4], [7.65, 2.71, 7.42], [2.69, 3.58, 2.93], [0.32, 2.55, 0.39], [0.66, 8.61, 8.28], [0.93, 2.76, 4.46]]}}, "density": {"method": "It's an input.", "g_per_cm3": 2.48}, "pressure": {"method": "The static pressure at that density, in r²SCAN+rVV10 by our DFT code.", "known_error": "It was within 1.5 GPa of VASP's in 19 films. It depends on the quench, and isn't a prediction of a deposited film's stress.", "caution": "Some of these results are doubtful; see the notes after them.", "gpa": 24.4, "notes_on_the_results": {"caution": ["At this density the quenched network is strongly compressed, so the values below aren't those of a film that is free of stress."]}}, "thermal_conductivity": {"method": "Calculated by the harmonic theory of Allen and Feldman, in r²SCAN+rVV10 without spin, by our plane-wave PAW DFT code. That relaxed the cell's atoms again at its volume, to 0.003 eV/Å, and found its force constants by perturbation theory, at 500 eV and the k-point (¼, ¼, ¼). They were interpolated to 4×4×4 wavevectors, with the long-ranged forces of the Born charges. A mode's diffusivity sums its couplings to the others by the heat flux, and we gave that sum's delta function a Gaussian's standard deviation of 2.3 meV, which is four spacings of the lower half of the modes. The modes have Bose–Einstein statistics, and the structure is frozen at every temperature. Anharmonicity, the long free paths of sound waves, any electrons' heat and a film's interfaces are left out.", "known_error": "It failed its check, and can read far too low. For 17 films of silicon nitride, silicon and carbon at room temperature, it gave a median 0.7 of the measured value, and 0.4 to 1.0 for eight in ten. It told them apart no better than one constant does. Hydrogenated silicon came out at a third of the measured value, and a bulk diamond-like carbon at under a tenth. Three carbon films read 0.8 to 1.5 at room temperature, and 0.4 to 0.9 at 100 K.", "cautions": ["Some of these results are doubtful; see the notes after them."], "at_300_k_w_per_m_k": 1.61, "along_x_y_and_z_at_300_k_w_per_m_k": [1.65, 1.64, 1.55], "by_temperature_w_per_m_k": {"100 K": 0.448, "150 K": 0.805, "200 K": 1.13, "250 K": 1.39, "300 K": 1.61, "400 K": 1.92, "500 K": 2.12, "600 K": 2.25}, "notes_on_the_results": {"cautions": ["In this cell, halving or doubling the Gaussian changes the value at 300 K by 11%.", "In this cell, halving or doubling the Gaussian changes the value at 100 K by 32%."]}}, "dielectric_response": {"method": "Perturbation theory in r²SCAN+rVV10 by our DFT code, on a shifted 2×2×2 mesh, with the ions' part from the harmonic modes at Γ. One soft mode can dominate that part in a cell.", "known_error": "These weren't checked against measurements, and defect levels in a quenched cell's gap can inflate them. In 16 cells the electronic constant was a median 7% above that of a method in VASP, and the static one 11%.", "electronic_dielectric_constant": 8.1, "static_dielectric_constant": 11.4, "mean_born_charges_e": {"B": 0.73, "C": -1.1, "H": 0.03, "N": -1.89}}, "run_times": ["r²SCAN+rVV10 relaxation, perturbation theory with a field and Allen–Feldman sums in our DFT code (125 atoms): 422 s on 16 vCPUs (AMD EPYC)."]}